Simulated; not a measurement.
{"reaction": "[Ru(H₂O)₆]³⁺ + C₆H₆NO₆³⁻ ⇌ [Ru(C₆H₆NO₆)(H₂O)₂] + 4 H₂O", "what": "Binding of C₆H₆NO₆³⁻, to give Ru(III) with 1 × nitrilotriacetate, at a net charge of 0", "ligand": {"name": "nitrilotriacetate", "as_a_neutral_molecule": "C₆H₉NO₆", "SMILES_without_its_movable_protons,_and_with_its_donors_numbered": "[N:1](CC([O-:4])=[O:5])(CC([O-:6])=[O:7])CC([O-:2])=[O:3]"}, "about": "An equilibrium in water at 25 °C and infinite dilution, of the sort that decides what wet etches, cleans and polishes dissolve and keep in solution. A complex here has one central atom, and is given in its lowest form found, with whatever number of bound waters that has. Ions and ligands are crossed to fill series, so many of these species would really precipitate, polymerise or react further, or form too slowly to be seen, and none of that is considered.", "series": ["Binding of C₆H₆NO₆³⁻, to give M(III) with 1 × nitrilotriacetate, at a net charge of 0", "Binding of L, with a charge of −3, to give Ru(III) with 1 × L, at a net charge of 0", "Binding of C₆H₆NO₆³⁻, to give Ru(III) with n × nitrilotriacetate, at a net charge of +3 − 3n"], "method": {"solvent": "There are two models of the water, both inside a continuum. The fuller one gives each solute 12 explicit outer waters, beyond any that are bound to its centre. The other has no outer waters. The continuum has no hydrogen bonds, and hydrates small or highly charged ions too weakly, so without outer waters a reaction that neutralises charge is often too favourable by many powers of ten.", "structures": "The learned potential OrbMol-v2, with a cheap continuum and corrections from DFT, searched the number of bound waters, the donors, the protons' places, the shape and the conformation. The lowest forms were then relaxed in B3LYP-D4 by PySCF, in C-PCM water with SMD's radii, with def2-SVP on H to F, def2-TZVP on heavier atoms (less the main groups' f functions), and diffuse functions on N, chalcogens and halogens. They were ranked by their free energy in ωB97M-V, the main method, less 8 kJ/mol for each bound water, which is our estimate of its gain from outer waters. The lowest was given outer waters, as were any close second and any likely form with one or two more bound waters, which may last only among outer ones. The lowest of those was then taken, by that method and the potential's vibrations, or by DFT's own where those were in doubt. It's used in every method. The model with no outer waters uses the form from which that cluster was begun, which needn't be its own lowest. Except under its clusters, a species is described below as it is with no outer waters.", "outer_waters": "The learned potential searched about 250 arrangements of the outer waters on that form, and B3LYP-D4 relaxed the whole of the likeliest cluster in which the solute keeps its protons and ligands. Its vibrations are from one-sided differences of DFT's forces, less the potential's estimate of their anharmonic error. A solute X has the chemical potential of X(H₂O)₁₂, less that of (H₂O)₁₂ at a twelfth of the liquid's concentration. One minimum so stands for the liquid's many arrangements. Bound waters may come off as it relaxes, which leaves more than 12 outer ones, and those further ones are subtracted at water's own chemical potential. The solute's conformation isn't searched again among the waters, so it may keep an inner hydrogen bond that they would really open. A free ligand, or an ion with only water's ligands, usually has the mean of two or three independent searches. Any CCSD(T) value with outer waters is ωB97M-V's, plus what CCSD(T) changes in the reaction without them, in which each proton is for this counted as H₃O⁺ less H₂O. There is none if a species has another form among the waters.", "free_energies": "All methods share the terms for nuclear motion: a rigid rotor with B3LYP-D4's unscaled harmonic vibrations, from differences of its forces, with Grimme's free-rotor entropy for modes under about 100 cm⁻¹. Small imaginary wavenumbers, which waters' nearly free turns often give, count as real. The terms include the spin's multiplicity and the symmetry number, which for a complex and its clusters is that of its donors on the nearest ideal polyhedron, halved if it's chiral and its ligand isn't. A linear complex has the whole molecule's, if that is larger. Other forms, conformers and orbital degeneracy aren't counted. Solutes are at 1 mol/L, and water is the pure liquid.", "energies": "Final energies are single points by PySCF, in the def2-TZVPD basis with density fitting, in SMD's continuum of water at 25 °C, with SMD18's radii for Br and I and at least 2 Å for each metal. Elements past Kr have def2's scalar-relativistic core potentials, and there is no other relativity, no spin–orbit coupling and no counterpoise correction. The second continuum is C-PCM, with 1.2 times the van der Waals radii (1.32 Å for H, and at least 2.4 Å for metals) and no surface tensions. The values in a vacuum are on the same structures. There most ions with two or more negative charges don't bind their last electrons, which only the basis holds in. Open shells are unrestricted. Several fillings of the centre's open shell were tried where its levels lie close.", "water": "With outer waters, a water molecule's chemical potential is the step from (H₂O)₁₂ to (H₂O)₁₃, by the means of about 16 searches of each. Without them, it's that of one molecule in the continuum, at 55.34 mol/L.", "properties": "Charges, spins and Wiberg's bond orders are of ωB97M-V's orbitals in SMD, in intrinsic atomic orbitals that are built on the free atoms' Hartree–Fock orbitals. The frontier levels are that calculation's too, where the lowest empty one is often a diffuse state, and the dipole is about the centre of mass.", "tests": "Of 464 species that were searched again with twice the starts, 13 came out over 14 kJ/mol lower with outer waters, which is 2.5 powers of ten in a constant, and 13 as much higher. The largest fall was 25 kJ/mol. Of 925 searches of outer waters on ions that had several, 1 ended over 25 kJ/mol above their middle one, or the lower of two. Such a stray is left out, but wouldn't be noticed in a complex with a ligand, which nearly always has only one. In 189 reactions with no outer waters, ωB97M-V/def2-QZVPPD was 2.9 kJ/mol from the main method on average (4.2% of their free energies' mean size). In 189 reactions with no outer waters, ωB97M-V by Psi4 was 0.9 kJ/mol from the main method on average (1.3% of their free energies' mean size).", "runs": "The runs below include those on rival forms, whose warnings needn't apply to the forms that are used."}, "results": [{"model": "with 12 outer waters", "equation": "[Ru(H₂O)₆]³⁺ + C₆H₆NO₆³⁻ ⇌ [Ru(C₆H₆NO₆)(H₂O)₂] + 4 H₂O", "known_error": "Against 553 binding constants that were measured, or follow from measured constants, ωB97M-V's values with 12 outer waters were 2.5 powers of ten off on average (50% of their mean size), with a mean error of +1.8. The other methods' average misses were: PBE0-D3(BJ) 3.3, r²SCAN-D4 2.9, CCSD(T) 2.5 (on 131). Between like-charged cases that differ only in the ion or the ligand, the 2741 changes were off by 67% of their measured mean size, and 92% of the 1754 of a power of ten or more had the right sign. Within one oxidation state, the 2708 changes were off by 67% of their measured mean size, and 92% of the 1736 of a power of ten or more had the right sign. The check of ωB97M-V, whose marks were 2 powers of ten, 50% and 85%, was missed. For the 80 with a ligand that we class, like this one, as binding by three or more donors, the mean error was +6.2, with a standard deviation of 4.0. For the 7 with this case's charges, the mean error was +5.8, with a standard deviation of 2.9. For the 9 with this ligand, the mean error was +6.3, with a standard deviation of 2.3. Too few have this ion to give an error for those.", "scatter": "Independent searches of one solute's outer waters scatter by about 6 kJ/mol, which here is a standard deviation of about 1.3 in the value.", "log₁₀ K of binding": {"ωB97M-V": 26.6, "PBE0-D3(BJ)": 29.6, "r²SCAN-D4": 29.7}, "agreement": "The 3 methods agree in sign, and span 3.1, or 12% of ωB97M-V's value. They share the structures and the model of the water, whose errors aren't in that spread."}, {"model": "with no outer waters", "equation": "[Ru(H₂O)₆]³⁺ + C₆H₆NO₆³⁻ ⇌ [Ru(C₆H₆NO₆)(H₂O)₂] + 4 H₂O", "known_error": "Against 553 binding constants that were measured, or follow from measured constants, ωB97M-V's values with no outer waters were 9.3 powers of ten off on average (185% of their mean size), with a mean error of +9.3. The other methods' average misses were: PBE0-D3(BJ) 10.0, r²SCAN-D4 10.1, LC-ωPBE-D3(BJ) 10.4, CCSD(T) 9.1 (on 188). Between like-charged cases that differ only in the ion or the ligand, the 2741 changes were off by 121% of their measured mean size, and 93% of the 1754 of a power of ten or more had the right sign. Within one oxidation state, the 2708 changes were off by 120% of their measured mean size, and 93% of the 1736 of a power of ten or more had the right sign. The check of ωB97M-V, whose marks were 2 powers of ten, 50% and 85%, was missed. For the 80 with a ligand that we class, like this one, as binding by three or more donors, the mean error was +16.8, with a standard deviation of 9.9. For the 7 with this case's charges, the mean error was +27.5, with a standard deviation of 6.1. For the 9 with this ligand, the mean error was +24.1, with a standard deviation of 7.1. Too few have this ion to give an error for those.", "log₁₀ K of binding": {"ωB97M-V": 55.6, "PBE0-D3(BJ)": 58.0, "r²SCAN-D4": 58.6, "LC-ωPBE-D3(BJ)": 57.6}, "agreement": "The 4 methods agree in sign, and span 3.0, or 5% of ωB97M-V's value. They share the structures and the model of the water, whose errors aren't in that spread.", "in_another_continuum": {"ωB97M-V in C-PCM": 76.6}}], "free_energy's_parts_kJ_per_mol": {"ωB97M-V energy in a vacuum": -3497.6, "ωB97M-V SMD solvation": 3260.9, "B3LYP-D4 nuclear motion, with spin and symmetry": -80.5, "total with no outer waters": -317.1, "ωB97M-V change to the model with outer waters": 165.2, "total with 12 outer waters": -151.9}, "species": [{"species": "[Ru(H₂O)₆]³⁺", "spin": "doublet", "spins_tried": ["doublet"], "ωB97M-V_⟨S²⟩": 0.752, "coordination_number": 6, "shape": "octahedral", "bonds_to_the_centre": [{"donor": "H₂O", "B3LYP-D4_lengths_Å": [2.025, 2.026, 2.033, 2.034, 2.084, 2.084], "ωB97M-V_bond_orders": [0.41, 0.41, 0.41, 0.41, 0.35, 0.35]}], "ωB97M-V_charges_e": {"Ru": 1.47, "H₂O, on average": 0.26}, "ωB97M-V_spin_on_the_centre": 0.92, "most_positive_proton": {"on": "O", "ωB97M-V_charge_e": 0.459, "B3LYP-D4_bond_length_Å": 0.975}, "ωB97M-V_levels_eV": {"highest filled": -10.667, "lowest empty": -1.834}, "ωB97M-V_dipole_D": 0.03, "ωB97M-V_SMD_solvation_energy_kJ_per_mol": -1990.6, "B3LYP-D4_zero_point_energy_kJ_per_mol": 409.2, "symmetry_number": 24, "searched": {"relaxations by the learned potential": 396, "constitutions ranked by DFT": 6, "forms that DFT began to relax": 10}, "its_clusters_with_outer_waters": [{"hydrogen_bonds_given_to_the_outer_waters": 12, "hydrogen_bonds_taken_from_them": 2, "ωB97M-V_charge_on_them_e": 0.99, "B3LYP-D4_bonds_to_the_centre_Å": {"H₂O": [2.018, 2.02, 2.039, 2.05, 2.105, 2.11]}, "ωB97M-V_chemical_potential_less_that_with_no_outer_waters_kJ_per_mol": -108.7}, {"hydrogen_bonds_given_to_the_outer_waters": 12, "hydrogen_bonds_taken_from_them": 2, "ωB97M-V_charge_on_them_e": 0.98, "B3LYP-D4_bonds_to_the_centre_Å": {"H₂O": [2.026, 2.027, 2.041, 2.057, 2.096, 2.103]}, "ωB97M-V_chemical_potential_less_that_with_no_outer_waters_kJ_per_mol": -104.3}, {"hydrogen_bonds_given_to_the_outer_waters": 12, "hydrogen_bonds_taken_from_them": 2, "ωB97M-V_charge_on_them_e": 1.02, "B3LYP-D4_bonds_to_the_centre_Å": {"H₂O": [2.021, 2.027, 2.031, 2.058, 2.094, 2.121]}, "ωB97M-V_chemical_potential_less_that_with_no_outer_waters_kJ_per_mol": -104.6}]}, {"species": "C₆H₆NO₆³⁻", "spin": "singlet", "ωB97M-V_most_negative_donor's_charge_e": -0.8, "ωB97M-V_levels_eV": {"highest filled": -8.394, "lowest empty": 1.098}, "ωB97M-V_dipole_D": 8.41, "ωB97M-V_SMD_solvation_energy_kJ_per_mol": -1629.6, "B3LYP-D4_zero_point_energy_kJ_per_mol": 333.8, "symmetry_number": 3, "searched": {"relaxations by the learned potential": 264, "constitutions ranked by DFT": 1, "forms that DFT began to relax": 5}, "its_clusters_with_outer_waters": [{"hydrogen_bonds_given_to_the_outer_waters": 0, "hydrogen_bonds_taken_from_them": 13, "ωB97M-V_charge_on_them_e": -0.99, "ωB97M-V_chemical_potential_less_that_with_no_outer_waters_kJ_per_mol": -47.3}, {"hydrogen_bonds_given_to_the_outer_waters": 0, "hydrogen_bonds_taken_from_them": 12, "ωB97M-V_charge_on_them_e": -0.97, "ωB97M-V_chemical_potential_less_that_with_no_outer_waters_kJ_per_mol": -48.7}, {"hydrogen_bonds_given_to_the_outer_waters": 0, "hydrogen_bonds_taken_from_them": 12, "ωB97M-V_charge_on_them_e": -0.95, "ωB97M-V_chemical_potential_less_that_with_no_outer_waters_kJ_per_mol": -50.7}]}, {"species": "[Ru(C₆H₆NO₆)(H₂O)₂]", "spin": "doublet", "spins_tried": ["doublet"], "ωB97M-V_⟨S²⟩": 0.753, "coordination_number": 6, "shape": "octahedral", "opposite_each_other": ["H₂O and amine N of C₆H₆NO₆", "H₂O and carboxyl O of C₆H₆NO₆", "carboxyl O of C₆H₆NO₆ and carboxyl O of C₆H₆NO₆"], "bonds_to_the_centre": [{"donor": "carboxyl O of C₆H₆NO₆", "B3LYP-D4_lengths_Å": [1.973, 2.025, 2.031], "ωB97M-V_bond_orders": [0.52, 0.44, 0.43]}, {"donor": "amine N of C₆H₆NO₆", "B3LYP-D4_lengths_Å": [2.048], "ωB97M-V_bond_orders": [0.47]}, {"donor": "H₂O", "B3LYP-D4_lengths_Å": [2.117, 2.161], "ωB97M-V_bond_orders": [0.29, 0.25]}], "ωB97M-V_charges_e": {"Ru": 1.28, "C₆H₆NO₆": -1.65, "H₂O, on average": 0.18}, "ωB97M-V_spin_on_the_centre": 0.9, "most_positive_proton": {"on": "O", "ωB97M-V_charge_e": 0.444, "B3LYP-D4_bond_length_Å": 0.973}, "ωB97M-V_levels_eV": {"highest filled": -9.288, "lowest empty": -0.83}, "ωB97M-V_dipole_D": 11.5, "ωB97M-V_SMD_solvation_energy_kJ_per_mol": -236.1, "B3LYP-D4_zero_point_energy_kJ_per_mol": 485.1, "symmetry_number": 1, "searched": {"relaxations by the learned potential": 308, "constitutions ranked by DFT": 24, "forms that DFT began to relax": 9}, "other_forms": [{"form": "[Ru(C₆H₇NO₆)(OH)(H₂O)₂]", "spin": "doublet", "shape": "octahedral", "donors": {"amine N of C₆H₇NO₆": 1, "carboxyl O of C₆H₇NO₆": 2, "H₂O": 2, "OH": 1}, "the_ligands'_movable_protons_are_on": {"carboxyl O": 1}, "free_energy_above_it_with_no_outer_waters_kJ_per_mol": {"ωB97M-V": 27.2, "PBE0-D3(BJ)": 24.7, "r²SCAN-D4": 20.2, "LC-ωPBE-D3(BJ)": 27.6}}, {"form": "[Ru(C₆H₆NO₆)(H₂O)₃]", "spin": "doublet", "shape": "octahedral", "donors": {"amine N of C₆H₆NO₆": 1, "carboxyl O of C₆H₆NO₆": 2, "H₂O": 3}, "free_energy_above_it_with_no_outer_waters_kJ_per_mol": {"ωB97M-V": 34.0, "PBE0-D3(BJ)": 33.4, "r²SCAN-D4": 29.7, "LC-ωPBE-D3(BJ)": 37.5}}], "B3LYP-D4_harmonic_wavenumbers_cm⁻¹": "43 76 86 98 107 120 132 142 174 201 204 225 240 292 302 351 367 372 376 395 404 413 444 527 537 547 550 576 587 635 644 697 759 767 776 838 907 916 941 962 967 984 1022 1101 1113 1224 1291 1292 1306 1308 1335 1340 1349 1372 1420 1429 1460 1591 1617 1675 1681 1700 3083 3087 3094 3148 3152 3155 3725 3736 3803 3806", "B3LYP-D4_atoms_Å": "Ru 0.000 0.000 0.000; N -1.023 1.496 -0.953; C -0.759 2.725 -0.148; C -0.576 2.397 1.340; O -0.155 1.194 1.628; O -0.759 3.264 2.191; C -0.463 1.512 -2.335; C -0.125 0.089 -2.804; O 0.175 -0.774 -1.870; O -0.086 -0.178 -4.002; C -2.485 1.144 -0.964; C -2.806 -0.126 -0.195; O -1.787 -0.785 0.289; O -3.965 -0.503 -0.061; H -1.552 3.472 -0.284; H 0.191 3.165 -0.485; H -1.147 2.002 -3.042; H 0.483 2.071 -2.321; H -2.821 0.997 -1.999; H -3.075 1.969 -0.543; O 1.953 0.764 -0.289; O 1.038 -1.599 1.019; H 2.068 1.722 -0.403; H 2.589 0.489 0.393; H 0.784 -1.694 1.952; H 0.892 -2.475 0.623", "its_clusters_with_outer_waters": [{"hydrogen_bonds_given_to_the_outer_waters": 4, "hydrogen_bonds_taken_from_them": 6, "ωB97M-V_charge_on_them_e": 0.06, "B3LYP-D4_bonds_to_the_centre_Å": {"carboxyl O of C₆H₆NO₆": [1.983, 2.029, 2.03], "amine N of C₆H₆NO₆": [2.059], "H₂O": [2.107, 2.15]}, "ωB97M-V_chemical_potential_less_that_with_no_outer_waters_kJ_per_mol": -25.7}], "the_first_cluster's_B3LYP-D4_atoms_Å": "Ru 0.000 0.000 0.000; N -0.683 1.760 -0.822; C -0.074 2.844 0.002; C 0.104 2.410 1.462; O 0.233 1.126 1.672; O 0.187 3.247 2.356; C -0.226 1.728 -2.241; C -0.227 0.302 -2.791; O -0.098 -0.657 -1.918; O -0.268 0.096 -4.005; C -2.186 1.774 -0.732; C -2.759 0.539 -0.063; O -1.919 -0.345 0.361; O -3.981 0.396 0.069; H -0.659 3.771 -0.056; H 0.936 3.047 -0.382; H -0.829 2.390 -2.877; H 0.819 2.069 -2.279; H -2.622 1.852 -1.737; H -2.520 2.654 -0.166; O 2.035 0.396 -0.372; O 0.509 -1.892 0.883; H 2.426 -0.162 -1.110; H 2.610 0.207 0.424; H -0.306 -2.459 0.926; H 1.185 -2.422 0.374; O 2.282 -3.301 -0.542; H 1.801 -3.711 -1.312; H 2.759 -4.021 -0.102; O 1.394 -0.813 3.309; H 1.081 -1.400 2.587; H 0.962 0.032 3.069; O 1.685 -1.925 -4.305; H 0.929 -1.306 -4.370; H 1.769 -2.385 -5.175; O 1.916 -3.540 -6.511; H 1.571 -4.347 -6.054; H 1.291 -3.372 -7.233; O -1.759 -3.378 0.831; H -1.776 -4.258 1.236; H -2.637 -2.963 1.035; O -1.497 -3.103 -1.938; H -1.101 -2.208 -1.985; H -1.610 -3.264 -0.974; O -5.721 2.352 -0.915; H -6.508 2.321 -0.350; H -5.125 1.662 -0.549; O 0.933 -4.070 -2.751; H 1.200 -3.280 -3.287; H 0.011 -3.854 -2.462; O 0.969 -5.649 -5.008; H 0.942 -5.188 -4.133; H 1.604 -6.372 -4.896; O 3.556 -0.075 1.771; H 2.883 -0.393 2.423; H 4.156 -0.824 1.637; O 3.227 -1.204 -2.109; H 3.073 -1.999 -1.551; H 2.748 -1.406 -2.944; O -4.193 -2.186 1.294; H -4.194 -1.304 0.861; H -4.935 -2.665 0.894"}], "run_times": ["a search by a learned potential (OrbMol-v2, with a cheap continuum), with single points by B3LYP-D4 in C-PCM water in PySCF, 3 runs (3 to 19 atoms): 18 to 195 s each on 8 vCPUs (AMD EPYC).", "relaxation of the likeliest forms by B3LYP-D4 in C-PCM water, in PySCF, 3 runs (19 atoms): 450 to 863 s each on 8 vCPUs (AMD EPYC).", "a search by a learned potential (OrbMol-v2, with a cheap continuum), with single points and forces by B3LYP-D4 in C-PCM water in PySCF (19 atoms): 160 s on 8 vCPUs (Intel Xeon).", "relaxation of the likeliest forms by B3LYP-D4 in C-PCM water, in PySCF (3 atoms): 17 s on 4 vCPUs (AMD EPYC).", "vibrations by B3LYP-D4 in C-PCM water, in PySCF (3 atoms): 5 s on 4 vCPUs (AMD EPYC).", "def2-TZVPD single points in PySCF, in four functionals in SMD water, and in ωB97M-V also in C-PCM and a vacuum, 9 runs (3 to 19 atoms): 11 to 880 s each on 4 vCPUs (AMD EPYC, Intel Xeon).", "vibrations by B3LYP-D4 in C-PCM water, in PySCF, 2 runs (19 atoms): 384 to 388 s each on 16 vCPUs (AMD EPYC).", "a search of outer waters by a learned potential (OrbMol-v2, with a cheap continuum), 7 runs (55 to 62 atoms): 809 to 1,731 s each on 32 vCPUs (AMD EPYC, Intel Xeon).", "relaxation with outer waters by B3LYP-D4 in C-PCM water, in PySCF, 6 runs (55 atoms): 956 to 1,447 s each on 16 vCPUs (AMD EPYC, Intel Xeon).", "vibrations with outer waters by B3LYP-D4 in C-PCM water, in PySCF, 21 runs (55 to 62 atoms): 1,477 to 5,503 s each on 32 vCPUs (AMD EPYC, Intel Xeon).", "def2-TZVPD single points in PySCF, in three functionals in SMD water, 3 runs (55 atoms): 1,145 to 2,246 s each on 16 vCPUs (AMD EPYC).", "a search by a learned potential (OrbMol-v2, with a cheap continuum), with single points by B3LYP-D4 in C-PCM water in PySCF (19 atoms): 186 s on 16 vCPUs (AMD EPYC).", "def2-TZVPD single points in PySCF, in three functionals in SMD water, 4 runs (55 to 62 atoms): 986 to 2,482 s each on 32 vCPUs (AMD EPYC, Intel Xeon).", "a search by a learned potential (OrbMol-v2, with a cheap continuum), with single points and forces by B3LYP-D4 in C-PCM water in PySCF (35 atoms): 2,503 s on 16 vCPUs (AMD EPYC).", "relaxation of the likeliest forms by B3LYP-D4 in C-PCM water, in PySCF (29 atoms): 2,833 s on 16 vCPUs (Intel Xeon).", "def2-TZVPD single points in PySCF, in four functionals in SMD water, and in ωB97M-V also in C-PCM and a vacuum, 4 runs (26 to 29 atoms): 1,146 to 1,526 s each on 8 vCPUs (AMD EPYC, Intel Xeon).", "vibrations by B3LYP-D4 in C-PCM water, in PySCF, 3 runs (26 to 29 atoms): 940 to 1,433 s each on 32 vCPUs (AMD EPYC).", "relaxation with outer waters by B3LYP-D4 in C-PCM water, in PySCF (62 atoms): 1,911 s on 32 vCPUs (AMD EPYC)."]}